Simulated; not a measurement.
{"formula": "Ca2FeTaO6", "space_group": "P2_1/c", "property": "infrared spectrum", "method": {"name": "r²SCAN+U (U = 2.5 eV on Fe), from the harmonic vibrations at Γ and the Born charges, with those charges from Berry phases, and with the electronic permittivity in HSE06", "program": "dft", "known_error": "In our tests of r²SCAN on 200 measured infrared and Raman lines of 41 crystals, half of the frequencies were within 1.6% and nine in ten within 7%, soft ones worst, but no intensity was compared with a measurement; none of those tests was on a magnet."}, "notes": ["In our tests HSE06's electronic permittivity was 5% below the measured one in MnO, and 7 to 25% below PBEsol+U's in four oxides.", "By symmetry, the optical modes are 12Ag + 12Bg, seen in Raman spectra alone; and 17Au + 16Bu, seen in infrared spectra alone.", "Only a few kinds of bond are examined in naming a mode's motion, so it may also stretch others.", "The lines are at their harmonic, transverse frequencies. Stability away from Γ wasn't calculated. Intensities are areas, averaged over directions and for a mole of the formula as it's written. A relative one has the largest as 100, and is null where symmetry forbids the line. Brackets give the direction of the field that is absorbed. Only the main shares of the kinetic energy are given.", "The values leave out spin–orbit coupling.", "The remaining notes are on the crystal's structure and ground state.", "In our tests on oxides, the gap in r²SCAN with a U missed measured ones by 0.5 eV on average, and was about as often too wide as too narrow.", "r²SCAN+U can choose the wrong magnetic order, or give one to a crystal that really has none."], "caution": "Some of these results are doubtful; see the notes after them.", "values": {"infrared_active_lines": 33, "strongest_line_cm-1": 211, "its_intensity_km_per_mol": 1929, "total_intensity_km_per_mol": 12666, "highest_polar_longitudinal_frequency_cm-1": 755, "lines": [{"frequency_cm-1": 93, "symmetry": "Au (∥ b)", "relative_intensity": 0, "raman_active": false, "kinetic_energy": "Ta 66%"}, {"frequency_cm-1": 104, "symmetry": "Bu (⊥ b)", "relative_intensity": 2, "raman_active": false, "kinetic_energy": "Ta 73%"}, {"frequency_cm-1": 134, "symmetry": "Au (∥ b)", "relative_intensity": 0, "raman_active": false, "kinetic_energy": "Ta 75%, Fe 21%"}, {"frequency_cm-1": 148, "symmetry": "Au (∥ b)", "relative_intensity": 4, "raman_active": false, "kinetic_energy": "Ca 62%, Fe 17%"}, {"frequency_cm-1": 153, "symmetry": "Ag", "relative_intensity": null, "raman_active": true, "kinetic_energy": "O 77%, Ca 23%"}, {"frequency_cm-1": 154, "symmetry": "Bu (⊥ b)", "relative_intensity": 11, "raman_active": false, "kinetic_energy": "Ca 43%, Fe 35%, O 20%"}, {"frequency_cm-1": 161, "symmetry": "Bu (⊥ b)", "relative_intensity": 28, "raman_active": false, "kinetic_energy": "Ca 51%, O 33%"}, {"frequency_cm-1": 169, "symmetry": "Au (∥ b)", "relative_intensity": 6, "raman_active": false, "kinetic_energy": "Ca 60%, Fe 29%"}, {"frequency_cm-1": 177, "symmetry": "Ag", "relative_intensity": null, "raman_active": true, "kinetic_energy": "Ca 93%"}, {"frequency_cm-1": 186, "symmetry": "Bg", "relative_intensity": null, "raman_active": true, "kinetic_energy": "Ca 82%, O 18%"}, {"frequency_cm-1": 191, "symmetry": "Ag", "relative_intensity": null, "raman_active": true, "kinetic_energy": "Ca 86%"}, {"frequency_cm-1": 199, "symmetry": "Bu (⊥ b)", "relative_intensity": 1, "raman_active": false, "kinetic_energy": "Ca 58%, Ta 19%"}, {"frequency_cm-1": 201, "symmetry": "Bg", "relative_intensity": null, "raman_active": true, "kinetic_energy": "O 86%"}, {"frequency_cm-1": 204, "symmetry": "Au (∥ b)", "relative_intensity": 35, "raman_active": false, "kinetic_energy": "O 31%, Fe 27%, Ca 24%"}, {"frequency_cm-1": 207, "symmetry": "Bg", "relative_intensity": null, "raman_active": true, "kinetic_energy": "O 89%"}, {"frequency_cm-1": 211, "symmetry": "Bu (⊥ b)", "relative_intensity": 100, "raman_active": false, "kinetic_energy": "O 51%, Fe 28%, Ta 18%"}, {"frequency_cm-1": 213, "symmetry": "Au (∥ b)", "relative_intensity": 16, "raman_active": false, "kinetic_energy": "Ca 40%, Fe 25%, O 24%"}, {"frequency_cm-1": 220, "symmetry": "Bu (⊥ b)", "relative_intensity": 81, "raman_active": false, "kinetic_energy": "O 48%, Fe 33%"}, {"frequency_cm-1": 222, "symmetry": "Au (∥ b)", "relative_intensity": 0, "raman_active": false, "kinetic_energy": "O 68%, Fe 16%"}, {"frequency_cm-1": 223, "symmetry": "Bg", "relative_intensity": null, "raman_active": true, "kinetic_energy": "Ca 80%, O 20%"}, {"frequency_cm-1": 244, "symmetry": "Bg", "relative_intensity": null, "raman_active": true, "kinetic_energy": "Ca 87%"}, {"frequency_cm-1": 254, "symmetry": "Au (∥ b)", "relative_intensity": 74, "raman_active": false, "kinetic_energy": "O 55%, Fe 32%"}, {"frequency_cm-1": 258, "symmetry": "Ag", "relative_intensity": null, "raman_active": true, "kinetic_energy": "Ca 77%, O 23%"}, {"frequency_cm-1": 263, "symmetry": "Bu (⊥ b)", "relative_intensity": 6, "raman_active": false, "kinetic_energy": "Fe 37%, O 30%, Ca 24%"}, {"frequency_cm-1": 272, "symmetry": "Au (∥ b)", "relative_intensity": 0, "raman_active": false, "kinetic_energy": "O 59%, Fe 30%"}, {"frequency_cm-1": 284, "symmetry": "Bu (⊥ b)", "relative_intensity": 0, "raman_active": false, "kinetic_energy": "O 36%, Ca 26%, Fe 21%"}, {"frequency_cm-1": 285, "symmetry": "Au (∥ b)", "relative_intensity": 24, "raman_active": false, "kinetic_energy": "O 69%"}, {"frequency_cm-1": 286, "symmetry": "Ag", "relative_intensity": null, "raman_active": true, "kinetic_energy": "O 94%"}, {"frequency_cm-1": 293, "symmetry": "Bu (⊥ b)", "relative_intensity": 1, "raman_active": false, "kinetic_energy": "O 57%, Fe 23%"}, {"frequency_cm-1": 318, "symmetry": "Au (∥ b)", "relative_intensity": 3, "raman_active": false, "kinetic_energy": "Ca 35%, O 27%, Fe 25%"}, {"frequency_cm-1": 325, "symmetry": "Bu (⊥ b)", "relative_intensity": 41, "raman_active": false, "kinetic_energy": "O 54%, Fe 29%"}, {"frequency_cm-1": 326, "symmetry": "Ag", "relative_intensity": null, "raman_active": true, "kinetic_energy": "O 89%"}, {"frequency_cm-1": 327, "symmetry": "Bg", "relative_intensity": null, "raman_active": true, "kinetic_energy": "O 84%, Ca 16%"}, {"frequency_cm-1": 328, "symmetry": "Au (∥ b)", "relative_intensity": 0, "raman_active": false, "kinetic_energy": "O 64%"}, {"frequency_cm-1": 345, "symmetry": "Bu (⊥ b)", "relative_intensity": 46, "raman_active": false, "kinetic_energy": "O 55%, Fe 19%, Ca 16%"}, {"frequency_cm-1": 362, "symmetry": "Bu (⊥ b)", "relative_intensity": 10, "raman_active": false, "kinetic_energy": "O 77%"}, {"frequency_cm-1": 364, "symmetry": "Ag", "relative_intensity": null, "raman_active": true, "kinetic_energy": "O 97%"}, {"frequency_cm-1": 390, "symmetry": "Bg", "relative_intensity": null, "raman_active": true, "kinetic_energy": "O 94%"}, {"frequency_cm-1": 411, "symmetry": "Au (∥ b)", "relative_intensity": 3, "raman_active": false, "kinetic_energy": "O 71%"}, {"frequency_cm-1": 417, "symmetry": "Bu (⊥ b)", "relative_intensity": 0, "raman_active": false, "kinetic_energy": "O 76%"}, {"frequency_cm-1": 450, "symmetry": "Ag", "relative_intensity": null, "raman_active": true, "kinetic_energy": "O 100%"}, {"frequency_cm-1": 450, "symmetry": "Bg", "relative_intensity": null, "raman_active": true, "kinetic_energy": "O 99%"}, {"frequency_cm-1": 456, "symmetry": "Ag", "relative_intensity": null, "raman_active": true, "kinetic_energy": "O 100%"}, {"frequency_cm-1": 468, "symmetry": "Au (∥ b)", "relative_intensity": 2, "raman_active": false, "kinetic_energy": "O 85%", "motion": "stretches Fe–O"}, {"frequency_cm-1": 481, "symmetry": "Bg", "relative_intensity": null, "raman_active": true, "kinetic_energy": "O 100%"}, {"frequency_cm-1": 528, "symmetry": "Bu (⊥ b)", "relative_intensity": 1, "raman_active": false, "kinetic_energy": "O 97%", "motion": "stretches Ta–O"}, {"frequency_cm-1": 541, "symmetry": "Au (∥ b)", "relative_intensity": 4, "raman_active": false, "kinetic_energy": "O 92%", "motion": "stretches Ta–O"}, {"frequency_cm-1": 547, "symmetry": "Au (∥ b)", "relative_intensity": 50, "raman_active": false, "kinetic_energy": "O 98%", "motion": "stretches Ta–O"}, {"frequency_cm-1": 554, "symmetry": "Au (∥ b)", "relative_intensity": 2, "raman_active": false, "kinetic_energy": "O 97%", "motion": "stretches Ta–O"}, {"frequency_cm-1": 557, "symmetry": "Bg", "relative_intensity": null, "raman_active": true, "kinetic_energy": "O 100%", "motion": "stretches Ta–O and Fe–O"}, {"frequency_cm-1": 557, "symmetry": "Ag", "relative_intensity": null, "raman_active": true, "kinetic_energy": "O 100%", "motion": "stretches Ta–O and Fe–O"}, {"frequency_cm-1": 559, "symmetry": "Bu (⊥ b)", "relative_intensity": 56, "raman_active": false, "kinetic_energy": "O 99%", "motion": "stretches Ta–O and Fe–O"}, {"frequency_cm-1": 562, "symmetry": "Ag", "relative_intensity": null, "raman_active": true, "kinetic_energy": "O 100%", "motion": "stretches Ta–O and Fe–O"}, {"frequency_cm-1": 568, "symmetry": "Bu (⊥ b)", "relative_intensity": 47, "raman_active": false, "kinetic_energy": "O 98%", "motion": "stretches Ta–O and Fe–O"}, {"frequency_cm-1": 738, "symmetry": "Bg", "relative_intensity": null, "raman_active": true, "kinetic_energy": "O 98%", "motion": "stretches Ta–O and Fe–O"}, {"frequency_cm-1": 788, "symmetry": "Bg", "relative_intensity": null, "raman_active": true, "kinetic_energy": "O 100%", "motion": "stretches Ta–O and Fe–O"}, {"frequency_cm-1": 813, "symmetry": "Ag", "relative_intensity": null, "raman_active": true, "kinetic_energy": "O 100%", "motion": "stretches Ta–O and Fe–O"}]}, "structure": {"cell": {"a": 5.428, "b": 5.566, "c": 9.441, "beta": 124.91}, "sites": [["Ca", "4e", 0.2371, 0.0486, 0.7486], ["Fe", "2a", 0, 0, 0], ["Ta", "2d", 0.5, 0, 0.5], ["O", "4e", 0.1612, 0.2026, 0.4546], ["O", "4e", 0.2511, 0.7089, 0.4518], ["O", "4e", 0.3417, 0.0272, 0.2523]], "relaxed_in": "r²SCAN+U (U = 2.5 eV on Fe)", "starting_structure": "a guess, made by putting other elements into another crystal's structure, and relaxing or resizing it with learned potentials"}, "ground_state": {"method": "r²SCAN+U", "program": "dft", "energy_above_hull_meV_per_atom": 0, "magnetic_order": "antiferromagnetic"}, "notes_on_the_results": {"notes": ["The second strongest line, at 220 cm⁻¹, is 81% as strong as the strongest, so a small error could make them change places.", "The Born charges, as means over directions and each element's atoms, are 2.42 for Ca, 4.47 for Fe, 7.10 for Ta and −2.74 for O. A line's dipole needn't follow from the mean Born charges, since their principal values run from −4.54 to −1.74 for O.", "The remaining notes are on the crystal's structure and ground state.", "Learned potentials relaxed some other structures of this formula and put them higher, and DFT didn't calculate them, so one may still be lower."]}, "run_times": {"this_property": ["r²SCAN+U finite-difference Γ-point phonons with their ground state (40 atoms, 32 k-points, spin-polarised): 21 min on 16 vCPUs (AMD EPYC).", "r²SCAN+U single point with Berry-phase polarisation, 31 runs (40 atoms, 54 k-points, spin-polarised): 23 to 82 s each on 16 vCPUs (AMD EPYC), summing to 29 min.", "HSE06 single point (40 atoms, 12 k-points, spin-polarised): 55 s on 16 vCPUs (AMD EPYC).", "HSE06 DFPT permittivity and Born charges with their ground state (40 atoms, 12 k-points, further k-points of its own for the field's response, spin-polarised): 20 min on 32 vCPUs (Intel Xeon).", "Together these used 24 vCPU-hours."]}}